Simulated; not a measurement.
{"formula": "GaO", "space_group": "P4_12_12", "property": "effective masses", "method": {"name": "r²SCAN without spin–orbit coupling or phonons, as the bare bands' conductivity masses, averaged over each edge's carriers at 300 K", "program": "The DFT code and BoltzTraP2 26.3.1"}, "notes": ["A carrier's mass is the harmonic mean over directions.", "The distance to the next band is the least at one k-point, among the states within 0.1 eV of the edge.", "Coordinates of k are in the reciprocal axes of the conventional cell.", "The remaining notes are on the crystal's structure and ground state.", "The gap in r²SCAN is typically 20 to 30% too narrow, by our tests."], "caution": "Some of these results are doubtful; see the notes after them.", "structure": {"cell": {"a": 5.349, "c": 8.964}, "sites": [["Ga", "8b", 0.053, 0.1641, 0.1522], ["O", "8b", 0.0589, 0.7376, 0.4604]], "relaxed_in": "r²SCAN", "starting_structure": "a calculated one from the Alexandria database"}, "values": {"electron_mass_mₑ": 0.88, "electron_masses_by_direction_mₑ": {"in the ab plane": 0.8, "along c": 1.1}, "electron_density_of_states_mass_mₑ": 2.2, "effective_density_of_conduction_states_at_300_K_per_cm3": 8.2e+19, "conduction_bottom_at": "X", "distance_to_the_next_conduction_band_eV": 0.0, "hole_mass_mₑ": 7.8, "hole_masses_by_direction_mₑ": {"in the ab plane": 7.3, "along c": 9.1}, "hole_density_of_states_mass_mₑ": 17, "effective_density_of_valence_states_at_300_K_per_cm3": 1.7e+21, "valence_top_at": "near k = (0.2, 0, 0)", "distance_to_the_next_valence_band_eV": 0.0}, "ground_state": {"method": "r²SCAN", "program": "dft", "energy_above_hull_meV_per_atom": 31, "magnetic_order": "none"}, "notes_on_the_results": {"notes": ["Two bands meet at the conduction bottom.", "HSE06 puts the valence top at Γ, so the holes' masses may differ from these.", "The remaining notes are on the crystal's structure and ground state.", "Another structure of this formula, one from Alexandria in space group Imm2, lies 24 meV per atom below the crystal."], "on_the_method": {"known_error": "We have no test on bands as narrow as its holes', whose masses depend strongly on the functional, and whose real carriers often hop as small polarons, while in our tests the electrons' masses of 12 semiconductors were 8% off HSE06's."}}, "run_times": {"this_property": ["r²SCAN single point with band energies, 3 runs (16 atoms, 36 k-points): from 8 s (bands at 1 k-point) to 19 s (bands at 30 k-points) on 4 vCPUs (AMD EPYC), summing to 44 s.", "r²SCAN single point with band energies, 4 runs (16 atoms, 36 k-points): from 23 s (bands at 162 k-points) to 51 s (bands at 320 k-points) on 16 vCPUs (AMD EPYC), summing to 2.5 min.", "BoltzTraP2, band interpolation and Boltzmann transport (16 atoms, 6 bands, 437 irreducible k-points): 10 s on 4 vCPUs (Intel Xeon).", "Together these used 44 vCPU-minutes."]}}